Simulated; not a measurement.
{"formula": "LaGdS2", "space_group": "R-3m", "property": "optical response and colour of a metal", "method": {"name": "r²SCAN", "program": "dft", "known_error": "In our tests on 21 metals, its reflectance near 633 nm missed the measured one by 4 percentage points in the median, but by 19 to 28 in copper, TiN and AuAl₂, and in an earlier test by 38 in VN."}, "notes": ["The spectrum is that of independent particles, without local fields or spin–orbit coupling. The free electrons' damping isn't calculated, but taken as 0.1 eV. The transitions between bands are smeared by 0.1 eV, and their lifetimes, which would smooth peaks and dips, are left out.", "A reflectance is a flat surface's at normal incidence, and the colour is that of its mirror reflection in daylight. They and ε are means over polarisations. The film is free-standing and has that mean ε, and the sunlight is AM1.5G. The sphere is far smaller than the wavelength, and a value for a range is a mean over photon energy.", "The lowest plasmon is taken as the first energy at which ε₁ rises through zero with an ε₂ under 2, or under 5 if that zero is sharp. The strongest peak of energy loss can lie far higher. Over 8 eV ε₁ often grazes zero, so the plasmon can be many eV wide, and another zero could have counted. Its energy hasn't been tested against measurement.", "The remaining notes are on the crystal's structure and ground state.", "r²SCAN can choose the wrong magnetic order in a metal."], "structure": {"cell": {"a": 4.043, "c": 20.035}, "sites": [["La", "3a", 0, 0, 0], ["Gd", "3b", 0, 0, 0.5], ["S", "6c", 0, 0, 0.2442]], "relaxed_in": "r²SCAN", "starting_structure": "a guess, made by putting other elements into another crystal's structure, and relaxing or resizing it with learned potentials"}, "values": {"unscreened_plasma_energy_of_free_electrons_eV": 4.74, "polarisation_of_plasmon_and_onset": "along c", "lowest_plasmon_eV": 12.3, "interband_onset_eV": null, "reflectance_percent": {"450 nm": 29, "550 nm": 42, "633 nm": 67, "650 nm": 70}, "permittivity_at_633_nm": {"ε1": -4.6, "ε2": 2.8}, "interband_ε2": {"0.5 eV": 54, "0.75 eV": 16, "1 eV": 8.7, "1.25 eV": 7.6, "1.5 eV": 4.4, "2 eV": 2.5, "3 eV": 1.7, "5 eV": 4.9}, "plasmonic_quality_−ε1/ε2_at_633_nm": 1.6, "colour_CIELAB": {"L*": 74, "a*": 12, "b*": 23, "C*": 25}, "sunlight_absorbed_by_an_opaque_piece_percent": 35, "daylight_through_a_10_nm_film_percent": 71, "width_of_hyperbolic_range_eV": null, "absorption_of_a_small_sphere_in_water_um2_per_um3": {"400 to 700 nm": 53, "700 to 1350 nm": 7.0}, "mean_interband_ε2_from_800_to_2500_nm": 13}, "ground_state": {"method": "r²SCAN", "program": "dft", "energy_above_hull_meV_per_atom": 6, "magnetic_order": "antiferromagnetic"}, "notes_on_the_results": {"notes": ["The free electrons' plasma energy is 4.74 eV (4.6 across c and 4.9 along c). The plasmon is given for light polarised along c, where the crystal conducts best. That polarisation's ε₁ first rises through zero at 2.81 eV, but with an ε₂ of 2.1 that is too damped to count as a plasmon. With such a loss a zero counts only if its width is under a fifth of its energy, and this one's width is 1.54 eV. The lowest zero that is sharp, or has little loss, is the plasmon at 12.30 eV. By axis, the lowest plasmons are: 3.00 eV across c and none under 8 eV (a zero at 2.81 eV is too damped) along c.", "Up to 8 eV, the mean ε₂ of the transitions between bands has local peaks of 3.2 at 2.4 eV and 7.6 at 6.5 eV. For light polarised along c, the ε₂ of the transitions between bands is already over 1 at 0.3 eV, the lowest energy that is looked at, so no onset is given. But it falls under 1 higher up. Counting only energies below 5 eV, it stays there longest from 3.40 eV, and that stretch ends at 3.80 eV. A clear window, in which it stays under 1 just above the plasmon, is looked for only where the plasmon lies under 5 eV.", "At 633 nm, depending on the polarisation, the reflectance runs from 64 to 72%, a contrast of 8 points.", "Between 0.5 and 5 eV, a small sphere of it in water absorbs with its most prominent peak at 2.08 eV, where its cross-section for each volume is 83 μm² per μm³ and ε is −3.7 + 2.2i for the polarisation that absorbs most. The sphere's plasmon needs ε₁ near −3.5 and a small ε₂.", "From 2.81 eV to 3.00 eV, ε₁ is negative for one polarisation and positive for another. But to count as hyperbolic it has to be larger in size than ε₂ in both, and no such range is 0.05 eV wide. Within that stretch it comes nearest at 2.91 eV, where ε is −0.32 + 2.1i across c and 0.27 + 1.9i along c.", "These are the figures of the magnetic order that is given, and can change much with that order. The plasma energy and colour can be far off if the moments are false. r²SCAN misplaces the f levels of La and Gd, so the transitions from or to them are unreliable.", "The order of its spins splits polarisations that the structure makes alike, so its contrast between polarisations and any hyperbolic range may owe something to that order, and aren't given as values."]}, "run_times": {"this_property": ["r²SCAN single point with independent-particle optics (8 atoms, 1,458 k-points, 145 bands, k·p interpolation between the k-points, spin-polarised): 4.0 min on 16 vCPUs (Intel Xeon)."]}}